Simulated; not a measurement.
{"formula": "GaGeMoO6", "space_group": "P4_2nm", "property": "refractive index and optical absorption", "method": {"name": "r²SCAN+U by independent particles, moved to HSE06's gap, without excitons, local fields, phonons or spin–orbit coupling", "program": "dft", "known_error": "We have no test on magnets, and in our tests on 54 other crystals with direct gaps over 1.2 eV, it missed the refractive index measured below the gap by 3% on average."}, "notes": ["Those differ slightly, which adds to the error of any difference between the runs, and can by itself fail a check.", "In a magnet one shift for all transitions is crude, and those within an ion's own shell, which colour many such crystals, are missing.", "The onsets share the error of HSE06's gap. In our one test on a magnet of a 4d or 5d metal HSE06's gap was about 2 eV wider than the measured one, and in 44 magnetic insulators of 3d metals it missed by 0.7 eV on average.", "Coordinates of k are in the reciprocal axes of the conventional cell.", "The remaining notes are on the crystal's structure and ground state.", "The gap in r²SCAN+U may be too narrow, but a U on Mo or W can also open a gap in a crystal that is really a metal.", "r²SCAN+U can choose the wrong magnetic order, or give one to a crystal that really has none.", "A U can give moments to a compound with one d electron that really has none, as it does the metal SrVO₃, and VO₂, whose ions really pair."], "caution": "Some of these results are doubtful; see the notes after them.", "values": {"refractive_index_at_long_wavelengths": 2.33, "electronic_permittivity": 5.44, "refractive_index_at_589_nm": 2.48, "refractive_index_at_589_nm_by_polarisation": {"across c": 2.42, "along c": 2.59}, "birefringence_at_long_wavelengths": 0.138, "birefringence_at_589_nm": 0.163, "abbe_number": null, "onset_of_direct_absorption_at_1_per_μm_eV": 3.15, "onset_above_band_gap_eV": 0.74, "onset_of_direct_absorption_at_10_per_μm_eV": 3.36, "direct_absorption_at_589_nm_per_μm": 0, "efficiency_of_an_ideal_solar_cell_0.5_μm_thick_by_direct_absorption_percent": 5.8}, "structure": {"cell": {"a": 4.493, "c": 9.019}, "sites": [["Ga", "2a", 0, 0, 0], ["Ge", "2a", 0, 0, 0.3344], ["Mo", "2a", 0, 0, 0.6669], ["O", "4c", 0.1924, 0.1924, 0.4959], ["O", "4c", 0.1955, 0.1955, 0.1739], ["O", "4c", 0.203, 0.203, 0.8348]], "relaxed_in": "r²SCAN+U (U = 2.7 eV on Mo)", "starting_structure": "a calculated one from the Alexandria database"}, "ground_state": {"method": "r²SCAN+U", "program": "dft", "energy_above_hull_meV_per_atom": 6, "magnetic_order": "antiferromagnetic"}, "notes_on_the_results": {"notes": ["Every transition is moved up by 0.31 eV, which makes the least direct gap 2.45 eV, as in HSE06. The band gap in HSE06 is 2.41 eV, and without phonons nothing is absorbed between the two.", "The transition across r²SCAN+U's least direct gap, at a point near k = (0.31, 0.31, 0), is weak: its Kane energy 2|p|²/m is 0.01 eV, as a mean over polarisations (0.00 across c and 0.04 along c). No transition at that point up to 3.0 eV higher has a mean Kane energy of 1 eV.", "Direct absorption that is under 1 per μm, but can still matter in a thick piece, begins at the least direct gap of 2.45 eV.", "Some polarisation reaches 1 per μm at 3.12 eV, and at 3.21 eV all of them do, a spread of 0.09 eV. By axis, it is first reached at 3.12 eV across c and 3.21 eV along c.", "Up to 9 eV, the mean ε₂, smoothed, has a peak of 8.0 at 4.0 eV.", "The mean index rises by 0.1476 from 656 to 486 nm, for an Abbe number of 10.0, which doesn't count, since the crystal absorbs at or near those wavelengths.", "Sunlight (AM1.5G) offers 7.4 mA/cm² above the band gap of 2.41 eV, of which a film 500 nm thick on a mirror, with no reflection at its front, absorbs 3.0. With only the radiative loss of a perfect absorber with that gap, a film's efficiency would be 5.8%.", "HSE06 can hold up moments and open a false gap in a compound of a 4d or 5d metal that is really a metal, as many ruthenates and molybdates are."]}, "run_times": {"this_property": ["HSE06 single point with band energies (18 atoms, 75 k-points, bands at 9 k-points, spin-polarised): 99 s on 16 vCPUs (AMD EPYC).", "PBEsol+U single point, 2 runs (18 atoms, 16 k-points, spin-polarised): 10 to 13 s each on 4 vCPUs (AMD EPYC).", "PBEsol+U search for the lowest filling of the orbitals (18 atoms, 16 k-points, spin-polarised, light settings): 32 s on 4 vCPUs (AMD EPYC).", "HSE06 single point with band energies (18 atoms, 75 k-points, bands at 12 k-points, spin-polarised): 7.0 min on 16 vCPUs (AMD EPYC).", "r²SCAN+U single point with independent-particle optics, 2 runs (18 atoms, 196 k-points, spin-polarised): 45 s (1 k-point for the optics, 35 empty bands) and 26 min (55 empty bands) on 16 vCPUs.", "Together these used 9.6 vCPU-hours."]}}